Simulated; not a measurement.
{"material": "amorphous SiO₂/largely crystalline HfO₂ with an oxide layer of 75% Al and 25% Zr", "family": "dipole layers between amorphous silica and largely crystalline hafnia", "design": {"dopant": "Al", "codopant": "Zr", "share": 25}, "added_cations_1e14_per_cm2": {"Al": 5.44, "Zr": 1.81}, "method": "Learned potentials made this structure. NEP89 quenched the two films, and PET-MAD relaxed them, and then, with every mass set to 25 u, melted the middle of the stack at 5000 K, held it at 3200 K for 4.5 ps, cooled it to 1400 K in 9 ps and then to 100 K, and relaxed it. r²SCAN at 500 eV (PAW, Γ point, dipole correction) then relaxed it for up to 12 steps, towards 0.12 eV/Å. Atoms tagged 0 stayed where the potentials put them, and those tagged 2 moved as one body. The undoped stacks' and crystalline oxides' values were calculated beforehand in the DFT code, with the same PAW files. A threshold shift is the vacuum step of a blank, which is the same stack with a layer of HfO₂, less this stack's.", "check_against_measurements": "This method missed its check: for six elements, differences between mean shifts were 0.32 V off, where 0.25 was allowed and predicting no change gives 0.44. That supports a large change's direction, and not its size. The other quantities are unchecked. Measured with Al alone, in other stacks: +40 mV for each 10¹⁴/cm² (Suarez-Segovia et al., IEEE Electron Device Letters), and +0.12 V for 0.56 nm of its oxide (Zheng et al., IEEE Transactions on Electron Devices, 2022). No measured shift was compared for Zr.", "limits": "There is no silicon channel, gate metal or fixed charge, and the layer was put at the interface by hand. The potentials have no explicit long-range electrostatics. PET-MAD's energies favour large dipoles more than r²SCAN's do, so it probably exaggerates differences between layers. The slab's free faces can set its gap. The melt's height is fixed by an assumed volume for each oxide, which the added thickness mostly repeats.", "note": "This is one small glass. Its step scatters from glass to glass by 0.6 to 1.2 V, depending on the layer, so only the mean of many is a prediction. A state's shares are as the DFT code divides it among the atoms, and another division would give other shares.", "zero_of_the_shifts": "The blank only adds HfO₂ to HfO₂, which should shift nothing, yet its vacuum step lies 0.26 ± 0.05 V from that of the stack with no layer, for an unknown cause. So the zero of these shifts is unsure by about that much, and those from the blank were mostly more negative than the measured ones.", "threshold_shift_of_all_cells_V": {"mean": 0.137, "standard_error": 0.077, "cells": 126, "mean_from_the_stack_with_no_layer": 0.397}, "r2SCAN": {"vacuum_step_hafnia_less_silica_eV": -1.901, "slab_gap_eV": 3.945, "highest_filled_state_shares": {"O": 0.95, "Si": 0.0, "Hf": 0.01, "Al": 0.03, "Zr": 0.01}, "lowest_empty_state_shares": {"O": 0.39, "Si": 0.0, "Hf": 0.6, "Al": 0.0, "Zr": 0.0}, "threshold_shift_V": 1.153, "largest_force_left_eV_per_angstrom": 0.347, "dopants": {"Al": {"effective_coordination_number": 3.86, "oxygen_bond_angstrom": 1.776, "share_of_its_oxygens_on_Si": 0.25, "share_of_its_oxygens_on_Hf": 0.6}, "Zr": {"effective_coordination_number": 4.79, "oxygen_bond_angstrom": 2.061, "share_of_its_oxygens_on_Si": 0.27, "share_of_its_oxygens_on_Hf": 0.45}}, "Si_O_Si_bridges": 45, "oxygens_on_one_Si": 6, "O_O_bonds": 0}, "structure_from_the_learned_potentials": {"cell_angstrom": [10.5, 10.5, 28.0], "elements": "O Si Si O Si Si O O O O O O O O Si Si O Si O O Si O Si O O O O O O O O O Si Si Si Si O Si O O O O O O O O O Si Si Si O O Si O Si Si Si O O Si O Si O O O O O O O O Si O O O O Hf O Hf Hf O O Hf O O Hf O O O O O O O O O Hf O O O O Hf Hf O Hf Hf Hf O O Hf O Hf O O Hf Hf Hf O Hf O Hf Hf O Hf O O O O O O O O O O O O Hf O O Hf O O Hf Hf O O O Al O O Al O Al Al O O Zr Al O O Al O O O Zr O O", "tags": "001111010100100111101010100001111000001110011111100001000101111000001001212112212111211222221112121212211222212222211212111111122121111222211212111111111111111111111", "positions_angstrom": [[3.792, 8.636, 7.513], [7.759, 6.128, 5.78], [9.866, 1.052, 9.262], [6.102, 10.354, 13.3], [10.426, 8.73, 8.728], [1.591, 10.011, 10.658], [2.529, 9.743, 5.584], [3.867, 5.127, 9.638], [0.84, 8.974, 7.388], [9.613, 7.352, 8.828], [9.82, 1.981, 7.916], [0.315, 0.647, 5.896], [0.936, 8.693, 9.988], [5.934, 2.507, 5.49], [5.158, 8.145, 8.255], [6.065, 0.924, 12.029], [8.055, 3.876, 11.663], [3.189, 1.093, 8.988], [4.637, 1.622, 12.203], [5.305, 6.587, 7.872], [0.868, 2.342, 13.636], [7.894, 6.068, 7.391], [4.688, 5.183, 11.014], [7.062, 10.428, 5.444], [6.56, 3.016, 9.537], [6.581, 5.103, 5.332], [7.075, 1.338, 7.642], [5.059, 8.904, 5.207], [7.426, 7.683, 5.371], [5.204, 8.328, 9.852], [4.234, 8.795, 12.441], [6.166, 0.635, 10.367], [7.383, 4.226, 10.249], [0.003, 4.905, 5.919], [1.467, 10.311, 6.669], [2.9, 5.617, 5.713], [6.392, 8.9, 7.512], [5.436, 4.038, 5.798], [4.058, 4.028, 11.922], [4.56, 6.594, 11.77], [8.958, 1.801, 10.362], [0.161, 3.307, 5.766], [8.515, 2.015, 5.593], [6.238, 5.293, 10.576], [1.491, 9.815, 12.235], [0.743, 0.822, 10.11], [3.105, 2.339, 10.079], [8.716, 2.428, 11.843], [6.114, 1.552, 8.956], [7.073, 1.446, 6.024], [10.377, 5.223, 7.518], [4.625, 1.343, 8.222], [3.629, 8.592, 5.877], [8.644, 4.872, 9.49], [6.535, 8.962, 5.873], [9.963, 1.967, 6.296], [4.356, 5.309, 8.137], [5.39, 4.204, 16.873], [9.2, 5.596, 5.198], [3.425, 2.548, 11.674], [3.057, 10.302, 9.995], [5.283, 8.088, 11.457], [9.422, 10.027, 8.854], [1.372, 5.433, 5.245], [4.016, 4.548, 5.126], [2.956, 5.472, 7.339], [5.168, 4.098, 7.413], [2.117, 0.875, 7.743], [10.02, 2.616, 12.752], [3.246, 7.139, 5.306], [9.157, 5.873, 8.371], [7.685, 1.398, 15.656], [4.18, 7.423, 22.874], [4.712, 1.044, 15.727], [0.683, 10.238, 22.829], [5.945, 0.21, 18.838], [4.188, 9.11, 19.148], [0.682, 3.618, 21.339], [4.183, 8.869, 21.352], [9.591, 4.021, 17.154], [5.935, 5.033, 20.857], [2.465, 5.179, 18.711], [7.613, 6.467, 18.973], [4.411, 8.664, 15.308], [4.182, 3.617, 21.341], [6.037, 1.952, 17.785], [2.276, 1.271, 17.125], [5.934, 10.283, 20.867], [0.682, 4.983, 22.814], [7.68, 10.237, 22.828], [7.684, 4.984, 22.814], [2.433, 5.032, 20.858], [7.671, 3.95, 18.995], [7.293, 9.166, 15.116], [2.369, 10.378, 18.723], [7.68, 2.179, 22.87], [9.207, 9.31, 17.11], [7.68, 7.424, 22.872], [7.931, 1.144, 18.898], [5.931, 6.279, 22.444], [7.586, 7.994, 17.569], [4.18, 2.177, 22.872], [0.682, 8.871, 21.354], [0.833, 2.578, 17.603], [7.903, 2.492, 17.369], [2.433, 2.503, 21.057], [9.432, 7.756, 21.062], [7.682, 8.87, 21.353], [9.431, 10.283, 20.872], [5.815, 5.194, 18.675], [5.931, 7.756, 21.061], [2.432, 10.284, 20.87], [9.431, 6.278, 22.444], [9.43, 1.036, 22.453], [2.432, 6.279, 22.444], [0.631, 9.155, 19.255], [9.398, 5.384, 18.784], [0.682, 2.18, 22.869], [9.599, 10.462, 18.808], [5.932, 1.032, 22.451], [2.525, 6.512, 16.178], [0.791, 7.576, 16.579], [7.667, 4.769, 15.431], [2.325, 8.856, 17.312], [0.681, 3.896, 19.217], [0.191, 5.932, 15.284], [4.075, 1.092, 18.83], [9.431, 2.504, 21.058], [4.186, 10.235, 22.826], [6.034, 6.71, 16.966], [4.183, 4.983, 22.814], [4.079, 6.425, 18.599], [0.758, 6.334, 18.406], [9.745, 1.358, 17.067], [4.184, 8.044, 17.299], [9.433, 5.032, 20.856], [5.93, 2.504, 21.058], [7.681, 3.618, 21.339], [2.433, 7.758, 21.062], [4.21, 3.935, 19.234], [4.155, 2.31, 17.124], [2.432, 1.034, 22.452], [7.682, 9.143, 19.229], [0.682, 7.424, 22.873], [0.452, 0.909, 14.358], [9.217, 5.274, 15.886], [2.368, 6.005, 13.553], [9.139, 6.699, 17.01], [0.437, 9.768, 13.566], [6.81, 8.16, 12.019], [7.455, 9.155, 13.302], [1.739, 5.202, 14.936], [2.125, 2.28, 12.597], [9.131, 9.751, 13.383], [9.033, 0.04, 15.439], [6.06, 5.358, 15.69], [5.919, 9.396, 17.271], [1.2, 3.473, 14.755], [5.57, 10.077, 15.21], [5.181, 5.991, 14.387], [2.448, 3.855, 17.192], [0.506, 8.817, 15.041], [3.836, 7.254, 13.812], [0.729, 1.209, 19.109], [7.491, 1.582, 12.453]]}, "structure_after_r2SCAN": {"cell_angstrom": [10.5, 10.5, 28.0], "elements": "O Si Si O Si Si O O O O O O O O Si Si O Si O O Si O Si O O O O O O O O O Si Si Si Si O Si O O O O O O O O O Si Si Si O O Si O Si Si Si O O Si O Si O O O O O O O O Si O O O O Hf O Hf Hf O O Hf O O Hf O O O O O O O O O Hf O O O O Hf Hf O Hf Hf Hf O O Hf O Hf O O Hf Hf Hf O Hf O Hf Hf O Hf O O O O O O O O O O O O Hf O O Hf O O Hf Hf O O O Al O O Al O Al Al O O Zr Al O O Al O O O Zr O O", "tags": "001111010100100111101010100001111000001110011111100001000101111000001001212112212111211222221112121212211222212222211212111111122121111222211212111111111111111111111", "positions_angstrom": [[3.792, 8.636, 7.513], [7.759, 6.128, 5.78], [9.85, 1.035, 9.24], [6.16, 10.271, 13.205], [10.412, 8.723, 8.71], [1.616, 10.004, 10.567], [2.529, 9.743, 5.584], [3.853, 5.053, 9.616], [0.84, 8.974, 7.388], [9.599, 7.351, 8.828], [9.82, 1.981, 7.916], [0.315, 0.647, 5.896], [0.931, 8.676, 9.961], [5.934, 2.507, 5.49], [5.158, 8.145, 8.255], [6.071, 0.894, 11.978], [8.033, 3.887, 11.639], [3.193, 1.092, 8.969], [4.622, 1.539, 12.192], [5.305, 6.587, 7.872], [0.803, 2.265, 13.563], [7.894, 6.068, 7.391], [4.637, 5.162, 11.005], [7.062, 10.428, 5.444], [6.527, 3.042, 9.533], [6.581, 5.103, 5.332], [7.075, 1.338, 7.642], [5.059, 8.904, 5.207], [7.426, 7.683, 5.371], [5.174, 8.348, 9.828], [4.164, 8.813, 12.341], [6.189, 0.638, 10.331], [7.341, 4.264, 10.242], [0.003, 4.905, 5.919], [1.467, 10.311, 6.669], [2.9, 5.617, 5.713], [6.392, 8.9, 7.512], [5.436, 4.038, 5.798], [4.103, 3.963, 11.908], [4.372, 6.594, 11.662], [8.916, 1.764, 10.328], [0.161, 3.307, 5.766], [8.515, 2.015, 5.593], [6.198, 5.32, 10.61], [1.56, 9.86, 12.139], [0.74, 0.81, 10.059], [3.082, 2.297, 10.098], [8.673, 2.432, 11.78], [6.112, 1.572, 8.94], [7.073, 1.446, 6.024], [10.377, 5.223, 7.518], [4.625, 1.343, 8.222], [3.629, 8.592, 5.877], [8.615, 4.882, 9.485], [6.535, 8.962, 5.873], [9.963, 1.967, 6.296], [4.356, 5.309, 8.137], [5.705, 4.35, 16.477], [9.2, 5.596, 5.198], [3.429, 2.505, 11.683], [3.079, 10.265, 9.914], [5.198, 8.035, 11.406], [9.402, 10.012, 8.837], [1.372, 5.433, 5.245], [4.016, 4.548, 5.126], [2.956, 5.472, 7.339], [5.168, 4.098, 7.413], [2.117, 0.875, 7.743], [9.996, 2.599, 12.661], [3.246, 7.139, 5.306], [9.157, 5.873, 8.371], [7.445, 1.357, 15.428], [4.172, 7.548, 22.451], [4.664, 1.264, 15.399], [0.674, 10.362, 22.406], [5.914, 0.347, 18.463], [4.214, 9.276, 18.774], [0.674, 3.743, 20.916], [4.174, 8.994, 20.929], [9.407, 4.22, 16.78], [5.926, 5.158, 20.435], [2.493, 5.391, 18.315], [7.614, 6.596, 18.538], [4.371, 8.829, 15.052], [4.173, 3.742, 20.919], [5.984, 2.131, 17.535], [2.307, 1.573, 16.765], [5.926, 10.408, 20.445], [0.673, 5.108, 22.391], [7.671, 10.362, 22.406], [7.676, 5.109, 22.392], [2.424, 5.156, 20.436], [7.668, 4.065, 18.697], [7.431, 9.003, 14.978], [2.347, 10.622, 18.336], [7.671, 2.304, 22.447], [9.348, 9.477, 16.699], [7.671, 7.549, 22.45], [7.915, 1.288, 18.54], [5.922, 6.404, 22.021], [7.597, 8.197, 17.073], [4.171, 2.302, 22.45], [0.674, 8.996, 20.932], [0.771, 2.774, 17.058], [7.814, 2.65, 17.063], [2.424, 2.628, 20.634], [9.424, 7.881, 20.64], [7.673, 8.995, 20.93], [9.422, 10.408, 20.45], [5.857, 5.397, 18.296], [5.922, 7.881, 20.638], [2.423, 10.409, 20.447], [9.423, 6.403, 22.022], [9.422, 1.161, 22.03], [2.423, 6.404, 22.021], [0.605, 9.295, 18.85], [9.371, 5.561, 18.398], [0.673, 2.304, 22.446], [9.592, 10.625, 18.404], [5.923, 1.157, 22.028], [2.685, 6.787, 16.123], [0.823, 7.759, 16.372], [7.794, 5.302, 14.782], [2.309, 9.159, 16.951], [0.757, 4.005, 18.725], [0.425, 5.937, 15.277], [4.048, 1.251, 18.47], [9.422, 2.629, 20.636], [4.177, 10.36, 22.403], [6.007, 6.909, 16.637], [4.174, 5.108, 22.392], [4.139, 6.582, 18.373], [0.758, 6.499, 18.183], [9.644, 1.589, 16.62], [4.126, 8.19, 16.98], [9.424, 5.156, 20.434], [5.921, 2.629, 20.635], [7.672, 3.743, 20.917], [2.424, 7.882, 20.639], [4.163, 4.048, 18.738], [4.185, 2.527, 16.794], [2.423, 1.159, 22.029], [7.669, 9.276, 18.776], [0.673, 7.548, 22.45], [0.351, 0.794, 14.18], [9.285, 5.517, 15.51], [2.514, 5.682, 13.617], [9.2, 6.926, 16.658], [0.38, 9.677, 13.331], [6.735, 8.023, 11.928], [7.442, 8.966, 13.185], [1.881, 5.019, 15.045], [2.13, 2.292, 12.634], [9.091, 9.669, 13.14], [8.922, 0.195, 15.097], [6.197, 5.625, 15.304], [5.908, 9.659, 16.834], [0.963, 3.297, 14.809], [5.514, 10.243, 15.033], [5.153, 6.242, 14.134], [2.474, 4.208, 16.591], [0.703, 8.581, 14.61], [3.639, 7.303, 13.722], [0.674, 1.366, 18.609], [7.458, 1.61, 12.446]]}, "run_times": ["melt and quench of 2 cells with the learned potential PET-MAD, 64 runs (165 atoms): 2,112 to 6,407 s each on 4 vCPUs (AMD EPYC, Intel Xeon).", "r²SCAN relaxation, 128 runs (165 atoms): 99 to 1,020 s each on 16 vCPUs (AMD EPYC, Intel Xeon).", "HSE06 single point, 3 runs (165 atoms): 383 to 416 s each on 16 vCPUs (AMD EPYC)."]}